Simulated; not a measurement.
{"step": "CCHCHC* → CHCHC* + C*", "face": "Ni₂Al₃(10-11)", "about": "Part of a network of reactions for the thermal atomic layer deposition of Ni2Al3 on itself. The slab was cut from the crystal at rev-vdW-DF2's lattice (a = 4.023, c = 4.895 Å), and is 8.5 Å thick, with its lowest 56% of atoms held and Al outermost. In rev-vdW-DF2 it had the lowest surface energy of 27 endings of 9 low-index faces that aren't polar, each in its smallest cell, at chemical potentials midway between those of the film's equilibria with its two neighbouring solids. In rev-vdW-DF2's tests of this slab with Cl, CO and an adatom, a finer k-mesh than the energies' moved an energy of adsorption by up to 0.01 eV (0.9%), a wider cell (where the site was the same) by 0.01 eV (0.9%), and more held layers by 0.04 eV (2.9%), where the percentages are of those energies' mean size.", "method": "Plane-wave PAW DFT in our DFT code. rev-vdW-DF2 made the structures and vibrations, from starts that learned potentials proposed, and r²SCAN+rVV10, optB88-vdW and RPBE are single points on those structures. optB88-vdW is close kin to rev-vdW-DF2, so their agreement shows little, and RPBE has no dispersion, so it binds large fragments too weakly. A star marks what is adsorbed. Each fragment is alone in its cell on a clean face, where a film that grows is crowded and rough. Energies are electronic, with no zero-point energy unless they say so. The slab is Al60Ni30, with its lowest 50 atoms held, in a cell of 1.21 nm² by 25 Å, with a dipole correction. Its k-mesh is 2×2 shifted for structures and 3×3 for energies, which are extrapolated from a Gaussian smearing of 0.2 eV. Each energy had a search for lower electronic states. rev-vdW-DF2's also tested for a magnet, and the other methods have spin only where it found one. Wavenumbers are with the slab held still, so by the reduced mass the stretch of a bond to one of its atoms is too low, by up to about half where that atom is much the lighter. Reactants and products are each at their lowest found, and apart, from runs that aren't among those timed here. Atoms count as bonded within 1.22 times the sum of their covalent radii plus 0.1 Å, and hollows of different stacking aren't told apart.", "search": "The learned potential PET-MAD began 18 scans and 40 guesses with the bonds half made, and refined the lowest, which it also tried at 24 other places. Another learned potential climbed from 32 copies of the lowest tops. DFT tried 3 of the lowest paths, and a lower one may exist. Moves between sites and conformers are taken to be faster than the step. One calculator jumped between all these structures, which is the likely cause of any warning on its trajectory's energy.", "known_errors": ["Against 15 barriers of small molecules on Ru, Rh, Ir and NiAl, derived from measurements (three are those of functionals that match molecular beams, one of them RPBE), the mean absolute error was 0.41 eV (46% of the mean size) in rev-vdW-DF2, 0.50 (55%) in r²SCAN+rVV10, 0.35 (39%) in optB88-vdW and 0.16 (18%) in RPBE. On average rev-vdW-DF2 put the 7 from the gas 0.56 eV (77%) too low, the 5 splittings on the surface 0.29 eV (31%) too low and the 3 recombinations 0.28 eV (22%) too high. In rev-vdW-DF2, 29 differences between them of over 0.2 eV (0.87 on average) were 58% off, and 86% had the right sign. So rev-vdW-DF2 missed our pass mark (0.2 eV and 25%, with differences under 50% off and 85% right in sign). RPBE met it. Trends between faces are barely tested. No measured case had a halogen, a precursor or a large ligand, or was on Mo or a silicide.", "A random 162 steps were searched again on PET-MAD alone, about three times as hard and from another seed. In rev-vdW-DF2 its top was over 0.1 eV lower (about 14% of a typical barrier) in 24, and that much higher in 11. Only 10 of the lower ones were converged saddles that lead to the products, and those were at most 0.5 eV lower.", "As a test of the program alone, VASP made r²SCAN+rVV10 single points on the same structures for 1099 steps of smaller fragments without spin. Its barriers differed from our DFT code's by a mean 0.004 eV (0.6% of their mean size), and by at most 0.03."], "outcome": "The top is a saddle that was converged on DFT's forces, with a negative curvature along its mode. DFT relaxations from its two sides gave the structures before and after it. Those could stop at 0.05 eV/Å, so either may be a shelf and no true minimum.", "top_above_the_reactants_eV": {"rev-vdW-DF2": 1.48, "r²SCAN+rVV10": 1.59, "optB88-vdW": 1.37, "RPBE": 1.53, "range": "0.22 eV, 15% of their mean size (0.22 eV without RPBE)"}, "reaction_energy_eV": {"rev-vdW-DF2": -0.36, "r²SCAN+rVV10": -0.46, "optB88-vdW": -0.52, "RPBE": -0.44, "range": "0.16 eV, 36% of their mean size (0.16 eV without RPBE)", "signs": "agree"}, "rates": {"about": "By transition-state theory, at kT/h over the highest in free energy of the top and the two sides, with no tunnelling, diffusion or count of equivalent paths. Where two fragments meet, a constant is per site, and is to be multiplied by both coverages. The adsorbate's atoms vibrate harmonically on a rigid slab, with imaginary modes and those under 50 cm⁻¹ raised to that, which understates the entropy of what is loosely bound.", "°C": [200, 300, 400], "forward": {"rev-vdW-DF2_zero_point_change_to_the_top_eV": -0.06, "rev-vdW-DF2_prefactor_over_the_top_at_300_°C_per_s": "7.4e+12", "log10_rate_constant_per_s": {"rev-vdW-DF2": [-2.2, 0.4, 2.3], "r²SCAN+rVV10": [-3.5, -0.6, 1.5], "optB88-vdW": [-1.1, 1.4, 3.1], "RPBE": [-2.8, 0.0, 1.9], "range": [2.4, 2.0, 1.6], "range_without_RPBE": [2.4, 2.0, 1.6]}}, "backward": {"rev-vdW-DF2_zero_point_change_to_the_top_eV": -0.03, "rev-vdW-DF2_prefactor_over_the_top_at_300_°C_per_s": "5.7e+12", "log10_rate_constant_per_s": {"rev-vdW-DF2": [-6.6, -3.1, -0.8], "r²SCAN+rVV10": [-8.8, -5.0, -2.3], "optB88-vdW": [-7.2, -3.7, -1.2], "RPBE": [-7.9, -4.3, -1.7], "range": [2.2, 1.9, 1.5], "range_without_RPBE": [2.2, 1.9, 1.5]}}}, "in_rev-vdW-DF2": {"apart": {"CCHCHC*": "C to 4 Al; C to 1 Al (×2); C to 4 Al and 1 Ni", "C*": "C to 4 Al", "CHCHC*": "C to 4 Al; C to 1 Al (×2)"}, "along_the_path": {"before": {"eV_against_the_top_on_the_structures_mesh": -1.48, "parting_C4–C6_Å": 1.48, "bonded": "C to 4 Al and 1 Ni; C to 1 Al (×2); C to 4 Al"}, "top": {"eV_against_the_top_on_the_structures_mesh": 0.0, "parting_C4–C6_Å": 2.33, "bonded": "C to 3 Al and 1 Ni; C to 1 Al; C to 4 Al"}, "after": {"eV_against_the_top_on_the_structures_mesh": -0.77, "parting_C4–C6_Å": 3.53, "bonded": "C to 2 Al and 1 Ni; C to 2 Al; C to 4 Al"}}, "at_the_top": {"bonds_to_the_slab_Å": {"C1–Al(s)": [1.9, 2.13, 2.37], "C1–Ni(s)": [2.19], "C4–Al(s)": [1.96], "C6–Al(s)": [1.97, 2.0, 2.0, 2.06]}, "own_bonds_Å": {"C1–C2": 1.44, "C2–H3": 1.1, "C2–C4": 1.39, "C4–H5": 1.09}, "bader_charge_e": -4.74, "bader_charges_e": {"C1": -1.69, "C2": -0.05, "H3": 0.03, "C4": -0.6, "H5": 0.03, "C6": -2.47}, "work_function_eV": {"clean": 3.87, "with_it": 3.98}, "d_band_centre_of_the_bonded_atoms_when_clean_eV": -2.25, "largest_move_of_a_slab_atom_Å": 0.34, "wavenumbers_cm-1": "267i 210 226 289 327 385 481 559 603 687 709 870 1008 1156 1215 1326 2953 3080", "structure_Å": "C1 0.00 0.00 0.94; C2 -0.75 0.29 2.13; H3 -0.25 0.08 3.09; C4 -2.03 0.82 2.07; H5 -2.63 0.97 2.97; C6 -3.22 -0.63 0.68; Ni(s) -0.39 0.19 -1.20; Al(s) -1.56 -1.52 0.00; Al(s) 1.40 -1.02 0.14; Al(s) 0.71 1.84 0.12; Al(s) -2.31 1.14 0.15; Al(s) -4.81 0.33 -0.05; Al(s) -4.16 -2.24 0.05"}}, "run_times": ["a search for a fragment's poses with the learned potential PET-MAD (96 atoms): 937 s on 16 vCPUs (Intel Xeon).", "a search for a step's saddles with the learned potential PET-MAD (96 atoms): 663 s on 16 vCPUs (Intel Xeon).", "rev-vdW-DF2 search for a saddle and its ends in our DFT code, with the learned potential PET-MAD choosing the steps, 2 runs (96 atoms): 474 to 730 s each on 16 vCPUs (AMD EPYC, Intel Xeon).", "rev-vdW-DF2 relaxation of a slab in our DFT code (90 atoms): 31 s on 16 vCPUs (AMD EPYC).", "rev-vdW-DF2 single point on a slab in our DFT code, with a search for lower electronic states, 3 runs (90 to 96 atoms): 43 to 650 s each on 16 vCPUs (Intel Xeon).", "r²SCAN+rVV10 single point on a slab in our DFT code, with a search for lower electronic states, 2 runs (90 to 96 atoms): 135 to 286 s each on 16 vCPUs (AMD EPYC, Intel Xeon).", "optB88-vdW single point on a slab in our DFT code, with a search for lower electronic states, 2 runs (90 to 96 atoms): 32 to 136 s each on 16 vCPUs (AMD EPYC, Intel Xeon).", "RPBE single point on a slab in our DFT code, with a search for lower electronic states, 2 runs (90 to 96 atoms): 42 to 52 s each on 16 vCPUs (AMD EPYC, Intel Xeon).", "searches for saddles and their ends with a learned potential, and not DFT (96 atoms): 10 s on one shared H100.", "rev-vdW-DF2 force constants of an adsorbate by finite differences in our DFT code (96 atoms): 918 s on 16 vCPUs (Intel Xeon)."]}